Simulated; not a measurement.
{"formula": "Ti12PtIn3", "space_group": "P4/mmm", "property": "orbital make-up of the electronic states", "method": {"name": "r²SCAN, with Löwdin's projections of the states", "program": "our DFT code", "known_error": "In our tests on 61 crystals, our DFT code and VASP agreed within 0.05 eV on a centre and 1 point on a share nine times in ten, but another choice of orbitals often changes a share by 10 to 60% of itself, and typically moves a centre by 0.1 eV, or by 0.3 for an early metal's d and 0.7 for a metal's p."}, "notes": ["Our DFT code projects the states on free atoms' orbitals, made orthogonal by Löwdin's method, and our own script averages over energy, so counts and shares are approximate.", "A shell's centre is the mean energy of the middle 80% of its filled states, over all its element's atoms, and its marks are the means around their 10% and 90% points. Its count includes its share of the bonds, so a formally empty shell has one too.", "Energies are from the Fermi level, and states are counted down to −12 eV, or −17 for Ti 3d, In 5s and In 5p. A shell may have gaps between its marks, so its centre is a mean and needn't be a level. Weight in a distant band can pull a mark far out, and the centre too.", "Densities of states are of both spins, and are converged to about 5%, except beside narrow peaks and in dips. Those at the Fermi level are averaged over about 0.1 eV, so beside a steep edge they take in its tail.", "The rest of the states lies in shells that aren't named, such as most elements' outer s, or in no orbital, as between the atoms. Most metals' empty p shells aren't projected on, so their neighbours' counts and shares take in part of that weight.", "These states are calculated without spin–orbit coupling, which would split In 5p and Pt 5d.", "The remaining notes are on the crystal's structure and ground state.", "r²SCAN can give a metal moments that are too large, or that the real one lacks, and can choose the wrong order."], "values": {"filled_shells": {"Ti 3d": {"electrons_per_atom": 2.9, "centre_eV": -1.48, "lower_mark_eV": -3.6, "upper_mark_eV": -0.4}, "Pt 5d": {"electrons_per_atom": 8.8, "centre_eV": -4.08, "lower_mark_eV": -4.6, "upper_mark_eV": -2.6}, "In 5s": {"electrons_per_atom": 1.2, "centre_eV": -6.37, "lower_mark_eV": -7.6, "upper_mark_eV": -3.7}, "In 5p": {"electrons_per_atom": 2.9, "centre_eV": -2.43, "lower_mark_eV": -4.7, "upper_mark_eV": -0.9}}, "states_at_the_fermi_level_per_eV_per_atom": 0.5, "mean_states_per_eV_per_atom_in_ranges_from_the_fermi_level": {"−1.5 to 0 eV": 1.0, "−0.3 to 0 eV": 0.55, "0 to 0.3 eV": 0.74, "0 to 1.5 eV": 1.18}, "shares_at_the_fermi_level_percent": {"Ti 3d": 82, "In 5p": 6, "Pt 5d": 3, "the rest": 9}, "states_at_the_fermi_level_per_eV_per_atom_of_its_element": {"Ti 3d": 0.55, "Pt 5d": 0.23, "In 5s": 0.012, "In 5p": 0.15}}, "structure": {"cell": {"a": 4.236, "c": 16.118}, "sites": [["Ti", "1a", 0, 0, 0], ["Ti", "1b", 0, 0, 0.5], ["Ti", "2g", 0, 0, 0.2389], ["Ti", "4i", 0, 0.5, 0.1117], ["Ti", "4i", 0, 0.5, 0.3702], ["Pt", "1c", 0.5, 0.5, 0], ["In", "1d", 0.5, 0.5, 0.5], ["In", "2h", 0.5, 0.5, 0.2425]], "relaxed_in": "r²SCAN", "starting_structure": "a calculated one from the Alexandria database"}, "ground_state": {"method": "r²SCAN", "program": "our DFT code", "energy_above_hull_meV_per_atom": 43, "magnetic_order": "ferromagnetic"}, "notes_on_the_results": {"notes": ["Within 1.5 eV of the Fermi level the density of states, per eV and atom and averaged over about 0.1 eV, is highest (1.74) at +1.45 eV. Within 1.5 eV of the Fermi level it is lowest (0.50) at the Fermi level."]}, "run_times": {"this_property": ["Our DFT code, r²SCAN single point with density of states (16 atoms, 243 k-points, 1,024-point k-mesh for the density of states, spin-polarised): 2.6 min on 16 vCPUs (Intel Xeon)."]}}